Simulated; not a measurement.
{"formula": "Rb3NpCl7", "space_group": "Cm", "property": "relaxed structure and formation energy", "method": {"name": "r²SCAN+rVV10", "program": "dft", "known_error": "On compounds of Pa to Cm in our tests, with or without rVV10, it missed over 50 measured formation enthalpies by 0.07 to 0.08 eV per atom and 147 volumes by 2.2% on average."}, "notes": ["The values with spin–orbit coupling rest on a further run, with no atom moved and the spins started along c. All the others leave it out. With Pa to Cm we haven't tested the coupling's effect on the formation energy against measurement, and it can differ much between functionals and between programs.", "The hull is built from a list of measured and predicted phases of these elements, in the same method. Most of those were relaxed by a learned potential and then loosely by DFT, which in a few left the potential's cell as it was.", "In our tests the cohesive energies of Th to Cm missed by up to 1 eV per atom.", "A label such as Rb1 counts that element's sites, in the structure's order.", "The formation energy is relative to bcc Rb, α-Np and Cl₂ molecules.", "Our list of phases has no other structure of this formula, so none was compared.", "A partly filled 5f shell has several states in r²SCAN, and a calculation can end in one that is up to 0.1 eV per atom above the lowest, with another gap and another ranking of the magnetic orders.", "The moments on neptunium are the spins alone, without the orbital moment, which opposes the spin and is usually as large or larger. The real moments on neptunium, and their order, may be quite different, or they may vanish.", "Neptunium has no stable isotope, so this crystal is radioactive.", "r²SCAN+rVV10 can choose the wrong magnetic order, or give one to a crystal that really has none."], "caution": "Some of these results are doubtful; see the notes after them.", "values": {"formation_energy_eV_per_atom": -2.265, "energy_above_hull_meV_per_atom": 61, "cohesive_energy_eV_per_atom": 3.77, "band_gap_eV": 1.56, "gap_is_direct": false, "least_direct_gap_eV": 1.57, "density_g_per_cm3": 3.39, "volume_Å3_per_atom": 33.05, "magnetic_order": "ferromagnetic", "kind_of_order_is_decided_in_this_method": false, "net_moment_μB_per_formula_unit": 3.0, "formation_energy_with_spin_orbit_eV_per_atom": -2.263, "band_gap_with_spin_orbit_eV": 1.46, "dimensions_of_bonding": 3, "is_polar": true, "nearest_neighbours_Å": {"Np–Cl": 2.65, "Rb–Cl": 3.1}, "neighbours": {"Rb1 and Rb2": "7 Cl at 3.10 to 3.47 Å", "Np": "7 Cl at 2.65 to 2.86 Å", "Cl1, Cl2, Cl3, Cl4 and Cl5": "1 Np at 2.65 to 2.86 Å and 3 Rb at 3.10 to 3.47 Å"}, "lowest_mixture_of_other_formulas": [{"formula": "Rb2NpCl6", "space_group": "P6_3mc", "share_of_atoms": 0.818, "formation_energy_eV_per_atom": -2.336, "structure_is_by_analogy": true}, {"formula": "RbCl", "space_group": "Pm-3m", "share_of_atoms": 0.182, "formation_energy_eV_per_atom": -2.282, "structure_is_from": "the Materials Project"}], "energy_above_that_mixture_meV_per_atom": 61}, "structure": {"cell": {"a": 11.1, "b": 9.898, "c": 8.382, "beta": 127.86}, "sites": [["Rb", "2a", 0, 0, 0], ["Rb", "4b", 0.0157, 0.2799, 0.5953], ["Np", "2a", 0.5582, 0, 0.1431], ["Cl", "2a", 0.3648, 0, 0.2286], ["Cl", "2a", 0.7098, 0, 0.9926], ["Cl", "2a", 0.8622, 0, 0.5151], ["Cl", "4b", 0.1283, 0.2521, 0.3166], ["Cl", "4b", 0.3732, 0.1708, 0.8407]], "relaxed_in": "r²SCAN+rVV10", "before_relaxation": {"source": "a calculated one from the Alexandria database", "space_group": "Cm", "cell": {"a": 11.354, "b": 10.358, "c": 8.465, "beta": 127.78}, "sites": [["Rb", "2a", 0, 0, 0], ["Rb", "4b", 0.0074, 0.274, 0.5704], ["Np", "2a", 0.5522, 0, 0.1199], ["Cl", "2a", 0.3678, 0, 0.2155], ["Cl", "2a", 0.6965, 0, 0.9628], ["Cl", "2a", 0.8565, 0, 0.4857], ["Cl", "4b", 0.1249, 0.2624, 0.2957], ["Cl", "4b", 0.37, 0.1645, 0.8238]]}}, "notes_on_the_results": {"notes": ["DFT reaches this structure both by itself and after a learned potential has taken the relaxation's first steps. No distortion of lower symmetry was looked for, except any that an order of spins or orbitals brings, so the crystal may be unstable against one.", "The RbCl in the mixture lies 5 meV per atom below its usual form, which is in space group Fm-3m (COD 9009736).", "The magnetic order is undecided, since the lowest states are too close to rank with confidence. The spins lie 7.4 Å or more apart and hardly couple, so they would be paramagnetic at all but the lowest temperatures.", "The band gap is indirect, from the zone-boundary point k = (0, 0, 0.5) to the zone-boundary point k = (1, 0, −0.5). Both edges of the gap belong to the majority spin. The least direct gap within one spin lies at the zone-boundary point k = (1, 0, −0.5). r²SCAN puts the filled 5f levels of neptunium too high and the empty ones too low, so the real gap may be much wider than r²SCAN's, as it was by 1.5 to 2 eV in our tests of three dioxides. Here k is in the reciprocal axes of the conventional cell."]}, "run_times": {"relaxation_and_ground_state": ["The learned potential PET-OMat, first guess at the structure, which DFT may not use (11 atoms): 9 s on 4 vCPUs (AMD EPYC).", "r²SCAN+rVV10 single point, 8 runs (11 atoms): from 30 s (32 k-points, spin-polarised, light settings) to 1.8 min (3×3×3 k-mesh, spin-polarised) on 4 vCPUs, summing to 8.6 min.", "r²SCAN+rVV10 single point, 7 runs (spin-polarised): from 37 s (22 atoms, 16 k-points, light settings) to 3.4 min (22 atoms, 64 k-points) on 16 vCPUs (Intel Xeon), summing to 9.9 min.", "r²SCAN+rVV10 relaxation, 2 runs (11 atoms, spin-polarised): 2.0 min (16 k-points, 6 steps) and 4.5 min (3×3×3 k-mesh, 9 steps) on 16 vCPUs (Intel Xeon).", "r²SCAN+rVV10 single point with band energies, 3 runs (11 atoms, spin-polarised): from 62 s (128 k-points, bands at 76 k-points) to 2.8 min (128 k-points, bands at 21 k-points) on 16 vCPUs, summing to 5.2 min.", "r²SCAN+rVV10+SOC single point with band energies (11 atoms, 16 k-points, bands at 17 k-points): 1.7 min on 16 vCPUs (Intel Xeon).", "Together these used 6.8 vCPU-hours."]}}